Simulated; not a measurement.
{"material": "monolayer MoSSe (Se side down) on RuO₂(110)", "family": "contacts to monolayer semiconductors", "design": {"channel": "Se-down-MoSSe", "contact": "RuO2", "face": null}, "system": "monolayer MoSSe (Se side down) on RuO₂(110)", "channel": "MoSSe (Se side down)", "contact": "RuO₂", "contact_structure": "rutile", "contact_face": "(110)", "method": "One unstrained sheet on a slab of the contact, relaxed in r²SCAN+rVV10 by our DFT code, with 0.1 eV of Gaussian smearing, from a structure that the learned potential PET-MAD had chosen and relaxed. The free sheet's HSE06 band edges, with spin–orbit shifts from r²SCAN in VASP, are placed by the electrostatic potential at the sheet's innermost atoms. The values are the cells' weighted mean.", "check_against_measurements": {"summary": "Against published spectra of 18 monolayers on clean conductors (such as those of Bruix et al.), hole barriers were 0.20 eV off (root mean square, and 0.64 at worst), and the change from one channel to another 0.13 eV off, while three monolayer transistors' electron barriers (Xing et al. and Liu et al.) were 0.16 to 0.63 eV under the calculated ones. The change from one contact to another is much less sure: in those spectra it was 0.23 eV off, no better than predicting no change (0.20), and in devices, mostly of thicker flakes that were calculated as one sheet, it was 0.34 eV off against 0.42, a gain that rests on one laboratory's series, with only 5 of 14 large calculated changes measured at half their size or more. One more measured contact gave no result, as its relaxation didn't settle. A later comparison, with one spectrum each of MoSSe, WSSe, PtTe₂, phosphorene, arsenene and PbI₂ (such as that of Sakano et al.), was worse: their hole barriers were 0.38 eV off (0.73 for phosphorene), and a change of channel 0.41 eV, against 0.73 for predicting none. Beyond those, only the dichalcogenides of Mo and W, PtSe₂, InSe and GaSe were compared. The other properties, the metallic compounds and most of the other contacts weren't.", "properties": {"electron barrier": {"bar": "missed, with an error of 0.23 eV in a change of contact in spectra, against 0.20 for predicting no change, though it met the bar in devices and, over all the spectra, for a change of channel", "least_change_taken_as_resolved": "0.45 eV"}, "hole barrier": {"bar": "missed, with an error of 0.23 eV in a change of contact in spectra, against 0.20 for predicting no change, though it met the bar in devices and, over all the spectra, for a change of channel", "least_change_taken_as_resolved": "0.45 eV"}}, "failed": {"a barrier's change between two contacts, against spectra": "an error in a change of 0.23 eV, against a bar of 0.40 and 0.20 for predicting no change, though it beat that against devices"}}, "limits": "This is an ideal, clean and static contact to an undoped sheet, unlike a metal that is evaporated straight onto one. The free sheet's edges are moved rigidly, which leaves out the contact's screening of the gap and the mixing of their states. Barriers read from transistors can be far lower. Only pure Fe, Co and Ni have spin, and no charge density wave is looked for, though a contact's free top layer can relax into one. The sheet can shift one thin slab's work function by up to about 0.3 eV.", "notes": ["its edges are moved with the potential at its middle, so once carriers enter a band that lies on one side, the barriers can be off by about 0.3 eV"], "definitions": "The electron barrier is the sheet's conduction edge less the Fermi level, and the hole barrier the Fermi level less its valence edge. The spacing is between the two facing planes of atoms. The work of separation parts the two without letting either relax.", "free_sheet": {"structure": "Janus 2H", "lattice_A": [3.237, 3.237], "ionisation_energy_eV": 5.588, "electron_affinity_eV": 3.641}, "values": {"electron_barrier_eV": 1.647, "hole_barrier_eV": 0.3, "work_function_of_slab_underside_eV": 5.458, "vacuum_level_change_on_adding_sheet_eV": 0.565, "rigid_work_of_separation_J_per_m2": 0.427, "spacing_between_outer_planes_A": 2.414}, "cells": [{"contact_thickness": "9 planes", "contact_strains": [0.0327, -0.04], "area_A2": 136.09, "weight": 0.5, "values": {"electron_barrier_eV": 1.66, "hole_barrier_eV": 0.287, "work_function_of_slab_underside_eV": 5.449, "vacuum_level_change_on_adding_sheet_eV": 0.587, "rigid_work_of_separation_J_per_m2": 0.426, "spacing_between_outer_planes_A": 2.413}, "largest_force_eV_per_A": 0.025, "structure_from_learned_potential": {"cell_A": [[-1.618, 8.409, 0.0], [-16.183, 0.0, 0.0], [0.0, 0.0, 28.473]], "symbols": ["Mo", "S", "Se", "Mo", "S", "Se", "Mo", "S", "Se", "Mo", "S", "Se", "Mo", "S", "Se", "Mo", "S", "Se", "Mo", "S", "Se", "Mo", "S", "Se", "Mo", "S", "Se", "Mo", "S", "Se", "Mo", "S", "Se", "Mo", "S", "Se", "Mo", "S", "Se", "Mo", "S", "Se", "Mo", "S", "Se", "O", "O", "O", "O", "O", "O", "O", "O", "O", "O", "O", "O", "O", "O", "O", "O", "O", "O", "O", "O", "O", "Ru", "Ru", "Ru", "Ru", "Ru", "Ru", "Ru", "Ru", "Ru", "Ru", "Ru", "Ru", "Ru", "Ru", "O", "O", "O", "O", "O", "O", "O", "O", "O", "O", "O", "O", "O", "O", "O", "O", "O", "O", "O", "O", "O", "O", "O", "O", "O", "O", "O", "O", "Ru", "Ru", "Ru", "Ru", "Ru", "Ru", "Ru", "Ru", "Ru", "Ru", "Ru", "Ru", "Ru", "Ru", "O", "O", "O", "O", "O", "O", "O", "O", "O", "O", "O", "O", "O", "O", "O", "O", "O", "O", "O", "O", "O", "O", "O", "O", "O", "O", "O", "O", "Ru", "Ru", "Ru", "Ru", "Ru", "Ru", "Ru", "Ru", "Ru", "Ru", "Ru", "Ru", "Ru", "Ru", "O", "O", "O", "O", "O", "O", "O"], "positions_A": [[-25.19, 5.418, 19.877], [-25.207, 7.288, 21.406], [-25.17, 7.298, 18.204], [-26.817, 8.225, 19.865], [-26.817, 10.089, 21.398], [-26.813, 10.096, 18.183], [-28.43, 11.023, 19.874], [-28.429, 12.89, 21.403], [-28.431, 12.899, 18.195], [-21.954, 5.42, 19.9], [-21.962, 7.282, 21.438], [-21.934, 7.296, 18.213], [-23.566, 8.223, 19.903], [-23.594, 10.092, 21.431], [-23.539, 10.1, 18.238], [-25.196, 11.026, 19.874], [-25.202, 12.888, 21.411], [-25.176, 12.901, 18.188], [-18.706, 5.413, 19.953], [-18.72, 7.293, 21.473], [-18.706, 7.278, 18.28], [-20.333, 8.225, 19.927], [-20.33, 10.089, 21.464], [-20.323, 10.094, 18.234], [-21.942, 11.024, 19.936], [-21.97, 12.898, 21.459], [-21.923, 12.892, 18.267], [-15.484, 5.418, 19.922], [-15.459, 7.286, 21.45], [-15.497, 7.281, 18.225], [-17.094, 8.218, 19.945], [-17.093, 10.098, 21.464], [-17.113, 10.079, 18.27], [-18.718, 11.027, 19.936], [-18.701, 12.889, 21.469], [-18.721, 12.89, 18.239], [-12.253, 5.419, 19.884], [-12.241, 7.292, 21.408], [-12.267, 7.287, 18.199], [-13.866, 8.222, 19.894], [-13.846, 10.089, 21.422], [-13.879, 10.09, 18.204], [-15.483, 11.022, 19.917], [-15.472, 12.899, 21.438], [-15.509, 12.884, 18.237], [-14.327, 2.406, 15.723], [-7.175, 1.198, 15.73], [-12.475, 4.802, 15.724], [-0.001, 0.008, 15.725], [-5.332, 3.605, 15.729], [-10.632, 7.202, 15.727], [-3.479, 6.012, 15.727], [-0.743, 2.279, 14.597], [-9.763, 1.071, 14.603], [-15.078, 4.683, 14.604], [-4.211, 8.282, 14.592], [-7.913, 3.471, 14.595], [-13.23, 7.082, 14.605], [-6.062, 5.875, 14.591], [-13.599, 0.132, 14.594], [-8.047, 7.33, 14.604], [-11.748, 2.531, 14.594], [-17.068, 6.138, 14.598], [-4.581, 1.325, 14.608], [-9.897, 4.929, 14.601], [-2.733, 3.731, 14.604], [-15.264, 1.206, 14.587], [-8.095, -0.001, 14.595], [-13.412, 3.607, 14.591], [-2.55, 7.211, 14.588], [-6.248, 2.401, 14.594], [-11.562, 6.007, 14.594], [-4.4, 4.806, 14.589], [-0.815, 4.209, 14.447], [-9.831, 3.0, 14.441], [-15.15, 6.613, 14.445], [-2.662, 1.801, 14.447], [-7.979, 5.4, 14.445], [-11.682, 0.603, 14.443], [-6.128, 7.804, 14.446], [-14.334, 2.403, 13.281], [-7.167, 1.201, 13.281], [-12.484, 4.805, 13.281], [0.0, 0.0, 13.281], [-5.317, 3.604, 13.281], [-10.635, 7.208, 13.281], [-3.468, 6.006, 13.281], [-11.675, 0.601, 12.58], [-6.126, 7.808, 12.58], [-9.826, 3.003, 12.58], [-15.143, 6.607, 12.58], [-2.659, 1.802, 12.58], [-7.976, 5.406, 12.58], [-0.809, 4.204, 12.58], [-14.224, 0.5, 11.33], [-8.675, 7.708, 11.33], [-12.374, 2.903, 11.33], [-1.508, 6.506, 11.33], [-5.208, 1.701, 11.33], [-10.525, 5.305, 11.33], [-3.358, 4.104, 11.33], [-12.594, 6.708, 11.33], [-5.427, 5.506, 11.33], [-9.126, 0.701, 11.33], [-14.444, 4.305, 11.33], [-3.578, 7.909, 11.33], [-7.277, 3.104, 11.33], [-16.293, 1.902, 11.33], [-14.218, 7.808, 11.328], [-7.051, 6.607, 11.328], [-10.75, 1.802, 11.328], [-16.068, 5.406, 11.328], [-3.583, 0.601, 11.328], [-8.901, 4.204, 11.328], [-1.734, 3.003, 11.328], [-14.334, 2.403, 11.328], [-7.167, 1.201, 11.328], [-12.484, 4.805, 11.328], [0.0, 0.0, 11.328], [-5.317, 3.604, 11.328], [-10.635, 7.208, 11.328], [-3.468, 6.006, 11.328], [-11.675, 0.601, 10.045], [-6.126, 7.808, 10.045], [-9.826, 3.003, 10.045], [-15.143, 6.607, 10.045], [-2.659, 1.802, 10.045], [-7.976, 5.406, 10.045], [-0.809, 4.204, 10.045], [-10.635, 7.208, 9.409], [-3.468, 6.006, 9.409], [-7.167, 1.201, 9.409], [-12.484, 4.805, 9.409], [0.0, 0.0, 9.409], [-5.317, 3.604, 9.409], [-14.334, 2.403, 9.409], [-13.184, 7.107, 8.049], [-6.017, 5.906, 8.049], [-9.716, 1.101, 8.049], [-15.033, 4.705, 8.049], [-4.167, 8.308, 8.049], [-7.866, 3.503, 8.049], [-0.699, 2.302, 8.049], [-9.936, 4.906, 8.049], [-2.769, 3.704, 8.049], [-8.086, 7.308, 8.049], [-11.785, 2.503, 8.049], [-17.102, 6.107, 8.049], [-4.618, 1.302, 8.049], [-13.634, 0.101, 8.049], [-11.56, 6.006, 8.132], [-4.393, 4.805, 8.132], [-8.092, 0.0, 8.132], [-13.409, 3.604, 8.132], [-2.543, 7.208, 8.132], [-6.242, 2.403, 8.132], [-15.258, 1.201, 8.132], [-11.675, 0.601, 8.132], [-6.126, 7.808, 8.132], [-9.826, 3.003, 8.132], [-15.143, 6.607, 8.132], [-2.659, 1.802, 8.132], [-7.976, 5.406, 8.132], [-0.809, 4.204, 8.132], [-10.635, 7.208, 7.0], [-3.468, 6.006, 7.0], [-7.167, 1.201, 7.0], [-12.484, 4.805, 7.0], [0.0, 0.0, 7.0], [-5.317, 3.604, 7.0], [-14.334, 2.403, 7.0]]}, "structure_after_dft": {"cell_A": [[-1.618, 8.409, 0.0], [-16.183, 0.0, 0.0], [0.0, 0.0, 28.473]], "symbols": ["Mo", "S", "Se", "Mo", "S", "Se", "Mo", "S", "Se", "Mo", "S", "Se", "Mo", "S", "Se", "Mo", "S", "Se", "Mo", "S", "Se", "Mo", "S", "Se", "Mo", "S", "Se", "Mo", "S", "Se", "Mo", "S", "Se", "Mo", "S", "Se", "Mo", "S", "Se", "Mo", "S", "Se", "Mo", "S", "Se", "O", "O", "O", "O", "O", "O", "O", "O", "O", "O", "O", "O", "O", "O", "O", "O", "O", "O", "O", "O", "O", "Ru", "Ru", "Ru", "Ru", "Ru", "Ru", "Ru", "Ru", "Ru", "Ru", "Ru", "Ru", "Ru", "Ru", "O", "O", "O", "O", "O", "O", "O", "O", "O", "O", "O", "O", "O", "O", "O", "O", "O", "O", "O", "O", "O", "O", "O", "O", "O", "O", "O", "O", "Ru", "Ru", "Ru", "Ru", "Ru", "Ru", "Ru", "Ru", "Ru", "Ru", "Ru", "Ru", "Ru", "Ru", "O", "O", "O", "O", "O", "O", "O", "O", "O", "O", "O", "O", "O", "O", "O", "O", "O", "O", "O", "O", "O", "O", "O", "O", "O", "O", "O", "O", "Ru", "Ru", "Ru", "Ru", "Ru", "Ru", "Ru", "Ru", "Ru", "Ru", "Ru", "Ru", "Ru", "Ru", "O", "O", "O", "O", "O", "O", "O"], "positions_A": [[-25.224, 5.402, 19.824], [-25.236, 7.273, 21.346], [-25.206, 7.273, 18.142], [-26.846, 8.204, 19.808], [-26.839, 10.07, 21.335], [-26.858, 10.083, 18.12], [-28.463, 11.005, 19.829], [-28.458, 12.876, 21.349], [-28.462, 12.872, 18.136], [-21.992, 5.404, 19.827], [-21.999, 7.263, 21.36], [-21.982, 7.282, 18.128], [-23.604, 8.208, 19.84], [-23.627, 10.076, 21.369], [-23.563, 10.084, 18.178], [-25.226, 11.009, 19.81], [-25.23, 12.872, 21.339], [-25.225, 12.888, 18.113], [-18.752, 5.397, 19.893], [-18.765, 7.274, 21.408], [-18.746, 7.252, 18.221], [-20.374, 8.202, 19.856], [-20.368, 10.063, 21.387], [-20.367, 10.077, 18.153], [-21.981, 11.01, 19.877], [-22.014, 12.884, 21.394], [-21.96, 12.874, 18.197], [-15.52, 5.396, 19.864], [-15.499, 7.266, 21.382], [-15.533, 7.259, 18.154], [-17.136, 8.199, 19.883], [-17.133, 10.074, 21.402], [-17.142, 10.062, 18.208], [-18.753, 11.003, 19.868], [-18.743, 12.867, 21.396], [-18.76, 12.872, 18.163], [-12.282, 5.396, 19.83], [-12.268, 7.27, 21.347], [-12.302, 7.264, 18.138], [-13.899, 8.199, 19.839], [-13.882, 10.065, 21.365], [-13.91, 10.066, 18.141], [-15.517, 11.001, 19.866], [-15.506, 12.878, 21.38], [-15.545, 12.864, 18.181], [-14.339, 2.399, 15.636], [-7.194, 1.195, 15.895], [-12.467, 4.805, 15.81], [0.028, -0.003, 15.881], [-5.334, 3.587, 15.684], [-10.623, 7.216, 15.639], [-3.463, 6.014, 15.674], [-0.747, 2.269, 14.592], [-9.743, 1.08, 14.589], [-15.058, 4.682, 14.598], [-4.176, 8.286, 14.594], [-7.903, 3.458, 14.583], [-13.213, 7.079, 14.584], [-6.051, 5.87, 14.58], [-13.607, 0.127, 14.587], [-8.037, 7.34, 14.59], [-11.753, 2.538, 14.576], [-17.067, 6.15, 14.584], [-4.61, 1.317, 14.602], [-9.908, 4.936, 14.584], [-2.737, 3.732, 14.588], [-15.295, 1.159, 14.618], [-8.053, 0.047, 14.62], [-13.39, 3.63, 14.608], [-2.501, 7.256, 14.627], [-6.291, 2.347, 14.634], [-11.571, 5.988, 14.602], [-4.398, 4.801, 14.59], [-0.81, 4.21, 14.475], [-9.828, 3.006, 14.456], [-15.143, 6.61, 14.461], [-2.672, 1.801, 14.469], [-7.976, 5.398, 14.468], [-11.676, 0.605, 14.467], [-6.11, 7.802, 14.466], [-14.334, 2.403, 13.292], [-7.167, 1.201, 13.292], [-12.484, 4.805, 13.292], [0.0, 0.0, 13.292], [-5.317, 3.604, 13.292], [-10.635, 7.208, 13.292], [-3.468, 6.006, 13.292], [-11.675, 0.601, 12.6], [-6.126, 7.808, 12.6], [-9.826, 3.003, 12.6], [-15.143, 6.607, 12.6], [-2.659, 1.802, 12.6], [-7.976, 5.406, 12.6], [-0.809, 4.204, 12.6], [-14.224, 0.5, 11.361], [-8.675, 7.708, 11.361], [-12.374, 2.903, 11.361], [-1.508, 6.506, 11.361], [-5.208, 1.701, 11.361], [-10.525, 5.305, 11.361], [-3.358, 4.104, 11.361], [-12.594, 6.708, 11.361], [-5.427, 5.506, 11.361], [-9.126, 0.701, 11.361], [-14.444, 4.305, 11.361], [-3.578, 7.909, 11.361], [-7.277, 3.104, 11.361], [-16.293, 1.902, 11.361], [-14.218, 7.808, 11.357], [-7.051, 6.607, 11.357], [-10.75, 1.802, 11.357], [-16.068, 5.406, 11.357], [-3.583, 0.601, 11.357], [-8.901, 4.204, 11.357], [-1.734, 3.003, 11.357], [-14.334, 2.403, 11.357], [-7.167, 1.201, 11.357], [-12.484, 4.805, 11.357], [0.0, 0.0, 11.357], [-5.317, 3.604, 11.357], [-10.635, 7.208, 11.357], [-3.468, 6.006, 11.357], [-11.675, 0.601, 10.08], [-6.126, 7.808, 10.08], [-9.826, 3.003, 10.08], [-15.143, 6.607, 10.08], [-2.659, 1.802, 10.08], [-7.976, 5.406, 10.08], [-0.809, 4.204, 10.08], [-10.635, 7.208, 9.468], [-3.468, 6.006, 9.468], [-7.167, 1.201, 9.468], [-12.484, 4.805, 9.468], [0.0, 0.0, 9.468], [-5.317, 3.604, 9.468], [-14.334, 2.403, 9.468], [-13.184, 7.107, 8.1], [-6.017, 5.906, 8.1], [-9.716, 1.101, 8.1], [-15.033, 4.705, 8.1], [-4.167, 8.308, 8.1], [-7.866, 3.503, 8.1], [-0.699, 2.302, 8.1], [-9.936, 4.906, 8.1], [-2.769, 3.704, 8.1], [-8.086, 7.308, 8.1], [-11.785, 2.503, 8.1], [-17.102, 6.107, 8.1], [-4.618, 1.302, 8.1], [-13.634, 0.101, 8.1], [-11.56, 6.006, 8.178], [-4.393, 4.805, 8.178], [-8.092, 0.0, 8.178], [-13.409, 3.604, 8.178], [-2.543, 7.208, 8.178], [-6.242, 2.403, 8.178], [-15.258, 1.201, 8.178], [-11.675, 0.601, 8.178], [-6.126, 7.808, 8.178], [-9.826, 3.003, 8.178], [-15.143, 6.607, 8.178], [-2.659, 1.802, 8.178], [-7.976, 5.406, 8.178], [-0.809, 4.204, 8.178], [-10.635, 7.208, 7.059], [-3.468, 6.006, 7.059], [-7.167, 1.201, 7.059], [-12.484, 4.805, 7.059], [0.0, 0.0, 7.059], [-5.317, 3.604, 7.059], [-14.334, 2.403, 7.059]]}}, {"contact_thickness": "12 planes", "contact_strains": [0.0327, -0.04], "area_A2": 136.09, "weight": 0.5, "values": {"electron_barrier_eV": 1.634, "hole_barrier_eV": 0.313, "work_function_of_slab_underside_eV": 5.467, "vacuum_level_change_on_adding_sheet_eV": 0.544, "rigid_work_of_separation_J_per_m2": 0.429, "spacing_between_outer_planes_A": 2.416}, "largest_force_eV_per_A": 0.04, "structure_from_learned_potential": {"cell_A": [[-1.618, 8.409, 0.0], [-16.183, 0.0, 0.0], [0.0, 0.0, 31.673]], "symbols": ["Mo", "S", "Se", "Mo", "S", "Se", "Mo", "S", "Se", "Mo", "S", "Se", "Mo", "S", "Se", "Mo", "S", "Se", "Mo", "S", "Se", "Mo", "S", "Se", "Mo", "S", "Se", "Mo", "S", "Se", "Mo", "S", "Se", "Mo", "S", "Se", "Mo", "S", "Se", "Mo", "S", "Se", "Mo", "S", "Se", "O", "O", "O", "O", "O", "O", "O", "O", "O", "O", "O", "O", "O", "O", "O", "O", "O", "O", "O", "O", "O", "Ru", "Ru", "Ru", "Ru", "Ru", "Ru", "Ru", "Ru", "Ru", "Ru", "Ru", "Ru", "Ru", "Ru", "O", "O", "O", "O", "O", "O", "O", "O", "O", "O", "O", "O", "O", "O", "O", "O", "O", "O", "O", "O", "O", "O", "O", "O", "O", "O", "O", "O", "Ru", "Ru", "Ru", "Ru", "Ru", "Ru", "Ru", "Ru", "Ru", "Ru", "Ru", "Ru", "Ru", "Ru", "O", "O", "O", "O", "O", "O", "O", "O", "O", "O", "O", "O", "O", "O", "O", "O", "O", "O", "O", "O", "O", "O", "O", "O", "O", "O", "O", "O", "Ru", "Ru", "Ru", "Ru", "Ru", "Ru", "Ru", "Ru", "Ru", "Ru", "Ru", "Ru", "Ru", "Ru", "O", "O", "O", "O", "O", "O", "O", "O", "O", "O", "O", "O", "O", "O", "O", "O", "O", "O", "O", "O", "O", "O", "O", "O", "O", "O", "O", "O", "Ru", "Ru", "Ru", "Ru", "Ru", "Ru", "Ru", "Ru", "Ru", "Ru", "Ru", "Ru", "Ru", "Ru", "O", "O", "O", "O", "O", "O", "O"], "positions_A": [[-25.18, 5.402, 23.07], [-25.196, 7.272, 24.599], [-25.162, 7.282, 21.397], [-26.808, 8.208, 23.06], [-26.806, 10.073, 24.592], [-26.806, 10.079, 21.377], [-28.421, 11.006, 23.071], [-28.417, 12.873, 24.599], [-28.425, 12.882, 21.392], [-21.945, 5.404, 23.092], [-21.955, 7.266, 24.632], [-21.923, 7.281, 21.406], [-23.557, 8.207, 23.095], [-23.586, 10.076, 24.623], [-23.528, 10.084, 21.43], [-25.187, 11.01, 23.066], [-25.192, 12.872, 24.603], [-25.167, 12.885, 21.38], [-18.697, 5.398, 23.153], [-18.714, 7.277, 24.673], [-18.694, 7.263, 21.481], [-20.324, 8.209, 23.124], [-20.324, 10.073, 24.662], [-20.31, 10.08, 21.432], [-21.933, 11.008, 23.131], [-21.964, 12.882, 24.655], [-21.911, 12.878, 21.462], [-15.475, 5.401, 23.126], [-15.449, 7.27, 24.653], [-15.488, 7.264, 21.428], [-17.084, 8.202, 23.148], [-17.085, 10.082, 24.667], [-17.103, 10.063, 21.473], [-18.708, 11.011, 23.137], [-18.693, 12.874, 24.671], [-18.71, 12.874, 21.441], [-12.243, 5.402, 23.083], [-12.229, 7.275, 24.607], [-12.261, 7.269, 21.398], [-13.857, 8.206, 23.096], [-13.834, 10.072, 24.623], [-13.872, 10.072, 21.404], [-15.473, 11.005, 23.12], [-15.461, 12.883, 24.641], [-15.501, 12.867, 21.44], [-14.328, 2.408, 18.922], [-7.176, 1.198, 18.928], [-12.476, 4.803, 18.923], [-0.005, 0.01, 18.923], [-5.333, 3.607, 18.928], [-10.633, 7.203, 18.924], [-3.482, 6.014, 18.925], [-0.743, 2.28, 17.795], [-9.762, 1.071, 17.8], [-15.078, 4.684, 17.802], [-4.212, 8.283, 17.789], [-7.913, 3.471, 17.793], [-13.229, 7.083, 17.803], [-6.062, 5.875, 17.788], [-13.6, 0.133, 17.795], [-8.047, 7.33, 17.804], [-11.748, 2.532, 17.795], [-17.068, 6.139, 17.8], [-4.58, 1.326, 17.808], [-9.897, 4.929, 17.801], [-2.733, 3.733, 17.805], [-15.264, 1.207, 17.786], [-8.095, -0.001, 17.792], [-13.412, 3.608, 17.789], [-2.55, 7.212, 17.786], [-6.249, 2.402, 17.791], [-11.562, 6.007, 17.791], [-4.4, 4.806, 17.787], [-0.814, 4.21, 17.646], [-9.83, 3.001, 17.64], [-15.15, 6.613, 17.643], [-2.662, 1.802, 17.646], [-7.979, 5.4, 17.643], [-11.682, 0.603, 17.642], [-6.128, 7.804, 17.644], [-14.334, 2.403, 16.478], [-7.167, 1.201, 16.478], [-12.484, 4.805, 16.478], [0.0, 0.0, 16.478], [-5.317, 3.604, 16.478], [-10.635, 7.208, 16.478], [-3.468, 6.006, 16.478], [-11.675, 0.601, 15.779], [-6.126, 7.808, 15.779], [-9.826, 3.003, 15.779], [-15.143, 6.607, 15.779], [-2.659, 1.802, 15.779], [-7.976, 5.406, 15.779], [-0.809, 4.204, 15.779], [-14.224, 0.5, 14.526], [-8.675, 7.708, 14.526], [-12.374, 2.903, 14.526], [-1.508, 6.506, 14.526], [-5.208, 1.701, 14.526], [-10.525, 5.305, 14.526], [-3.358, 4.104, 14.526], [-12.594, 6.708, 14.526], [-5.427, 5.506, 14.526], [-9.126, 0.701, 14.526], [-14.444, 4.305, 14.526], [-3.578, 7.909, 14.526], [-7.277, 3.104, 14.526], [-16.293, 1.902, 14.526], [-14.218, 7.808, 14.531], [-7.051, 6.607, 14.531], [-10.75, 1.802, 14.531], [-16.068, 5.406, 14.531], [-3.583, 0.601, 14.531], [-8.901, 4.204, 14.531], [-1.734, 3.003, 14.531], [-14.334, 2.403, 14.531], [-7.167, 1.201, 14.531], [-12.484, 4.805, 14.531], [0.0, 0.0, 14.531], [-5.317, 3.604, 14.531], [-10.635, 7.208, 14.531], [-3.468, 6.006, 14.531], [-11.675, 0.601, 13.275], [-6.126, 7.808, 13.275], [-9.826, 3.003, 13.275], [-15.143, 6.607, 13.275], [-2.659, 1.802, 13.275], [-7.976, 5.406, 13.275], [-0.809, 4.204, 13.275], [-10.635, 7.208, 12.581], [-3.468, 6.006, 12.581], [-7.167, 1.201, 12.581], [-12.484, 4.805, 12.581], [0.0, 0.0, 12.581], [-5.317, 3.604, 12.581], [-14.334, 2.403, 12.581], [-13.184, 7.107, 11.332], [-6.017, 5.906, 11.332], [-9.716, 1.101, 11.332], [-15.033, 4.705, 11.332], [-4.167, 8.308, 11.332], [-7.866, 3.503, 11.332], [-0.699, 2.302, 11.332], [-9.936, 4.906, 11.332], [-2.769, 3.704, 11.332], [-8.086, 7.308, 11.332], [-11.785, 2.503, 11.332], [-17.102, 6.107, 11.332], [-4.618, 1.302, 11.332], [-13.634, 0.101, 11.332], [-11.56, 6.006, 11.325], [-4.393, 4.805, 11.325], [-8.092, 0.0, 11.325], [-13.409, 3.604, 11.325], [-2.543, 7.208, 11.325], [-6.242, 2.403, 11.325], [-15.258, 1.201, 11.325], [-11.675, 0.601, 11.325], [-6.126, 7.808, 11.325], [-9.826, 3.003, 11.325], [-15.143, 6.607, 11.325], [-2.659, 1.802, 11.325], [-7.976, 5.406, 11.325], [-0.809, 4.204, 11.325], [-10.635, 7.208, 10.049], [-3.468, 6.006, 10.049], [-7.167, 1.201, 10.049], [-12.484, 4.805, 10.049], [0.0, 0.0, 10.049], [-5.317, 3.604, 10.049], [-14.334, 2.403, 10.049], [-7.976, 5.406, 9.407], [-0.809, 4.204, 9.407], [-6.126, 7.808, 9.407], [-9.826, 3.003, 9.407], [-15.143, 6.607, 9.407], [-2.659, 1.802, 9.407], [-11.675, 0.601, 9.407], [-10.525, 5.305, 8.052], [-3.358, 4.104, 8.052], [-8.675, 7.708, 8.052], [-12.374, 2.903, 8.052], [-1.508, 6.506, 8.052], [-5.208, 1.701, 8.052], [-14.224, 0.5, 8.052], [-7.277, 3.104, 8.052], [-16.293, 1.902, 8.052], [-5.427, 5.506, 8.052], [-9.126, 0.701, 8.052], [-14.444, 4.305, 8.052], [-3.578, 7.909, 8.052], [-12.594, 6.708, 8.052], [-8.901, 4.204, 8.133], [-1.734, 3.003, 8.133], [-7.051, 6.607, 8.133], [-10.75, 1.802, 8.133], [-16.068, 5.406, 8.133], [-3.583, 0.601, 8.133], [-14.218, 7.808, 8.133], [-10.635, 7.208, 8.133], [-3.468, 6.006, 8.133], [-7.167, 1.201, 8.133], [-12.484, 4.805, 8.133], [0.0, 0.0, 8.133], [-5.317, 3.604, 8.133], [-14.334, 2.403, 8.133], [-7.976, 5.406, 7.0], [-0.809, 4.204, 7.0], [-6.126, 7.808, 7.0], [-9.826, 3.003, 7.0], [-15.143, 6.607, 7.0], [-2.659, 1.802, 7.0], [-11.675, 0.601, 7.0]]}, "structure_after_dft": {"cell_A": [[-1.618, 8.409, 0.0], [-16.183, 0.0, 0.0], [0.0, 0.0, 31.673]], "symbols": ["Mo", "S", "Se", "Mo", "S", "Se", "Mo", "S", "Se", "Mo", "S", "Se", "Mo", "S", "Se", "Mo", "S", "Se", "Mo", "S", "Se", "Mo", "S", "Se", "Mo", "S", "Se", "Mo", "S", "Se", "Mo", "S", "Se", "Mo", "S", "Se", "Mo", "S", "Se", "Mo", "S", "Se", "Mo", "S", "Se", "O", "O", "O", "O", "O", "O", "O", "O", "O", "O", "O", "O", "O", "O", "O", "O", "O", "O", "O", "O", "O", "Ru", "Ru", "Ru", "Ru", "Ru", "Ru", "Ru", "Ru", "Ru", "Ru", "Ru", "Ru", "Ru", "Ru", "O", "O", "O", "O", "O", "O", "O", "O", "O", "O", "O", "O", "O", "O", "O", "O", "O", "O", "O", "O", "O", "O", "O", "O", "O", "O", "O", "O", "Ru", "Ru", "Ru", "Ru", "Ru", "Ru", "Ru", "Ru", "Ru", "Ru", "Ru", "Ru", "Ru", "Ru", "O", "O", "O", "O", "O", "O", "O", "O", "O", "O", "O", "O", "O", "O", "O", "O", "O", "O", "O", "O", "O", "O", "O", "O", "O", "O", "O", "O", "Ru", "Ru", "Ru", "Ru", "Ru", "Ru", "Ru", "Ru", "Ru", "Ru", "Ru", "Ru", "Ru", "Ru", "O", "O", "O", "O", "O", "O", "O", "O", "O", "O", "O", "O", "O", "O", "O", "O", "O", "O", "O", "O", "O", "O", "O", "O", "O", "O", "O", "O", "Ru", "Ru", "Ru", "Ru", "Ru", "Ru", "Ru", "Ru", "Ru", "Ru", "Ru", "Ru", "Ru", "Ru", "O", "O", "O", "O", "O", "O", "O"], "positions_A": [[-25.211, 5.385, 23.015], [-25.222, 7.256, 24.536], [-25.197, 7.255, 21.329], [-26.835, 8.187, 23.0], [-26.826, 10.053, 24.527], [-26.849, 10.064, 21.311], [-28.452, 10.987, 23.021], [-28.445, 12.858, 24.541], [-28.45, 12.854, 21.33], [-21.98, 5.387, 23.011], [-21.983, 7.247, 24.542], [-21.973, 7.264, 21.31], [-23.591, 8.191, 23.026], [-23.613, 10.059, 24.554], [-23.556, 10.065, 21.363], [-25.214, 10.992, 22.999], [-25.215, 12.856, 24.527], [-25.217, 12.87, 21.301], [-18.74, 5.382, 23.068], [-18.755, 7.257, 24.587], [-18.726, 7.244, 21.397], [-20.362, 8.187, 23.033], [-20.357, 10.045, 24.568], [-20.357, 10.062, 21.332], [-21.97, 10.993, 23.059], [-22.0, 12.868, 24.575], [-21.951, 12.855, 21.379], [-15.511, 5.378, 23.054], [-15.49, 7.248, 24.572], [-15.517, 7.242, 21.344], [-17.122, 8.182, 23.07], [-17.126, 10.058, 24.587], [-17.128, 10.042, 21.389], [-18.743, 10.986, 23.048], [-18.739, 12.849, 24.578], [-18.746, 12.856, 21.344], [-12.272, 5.378, 23.024], [-12.256, 7.252, 24.541], [-12.291, 7.245, 21.331], [-13.887, 8.181, 23.032], [-13.872, 10.049, 24.556], [-13.898, 10.048, 21.333], [-15.508, 10.982, 23.055], [-15.498, 12.859, 24.571], [-15.536, 12.846, 21.377], [-14.313, 2.435, 18.858], [-7.192, 1.185, 19.064], [-12.459, 4.818, 19.064], [0.012, 0.004, 18.895], [-5.332, 3.572, 18.846], [-10.636, 7.203, 18.841], [-3.481, 6.004, 18.931], [-0.735, 2.279, 17.782], [-9.742, 1.072, 17.774], [-15.053, 4.697, 17.796], [-4.199, 8.274, 17.788], [-7.908, 3.456, 17.781], [-13.222, 7.079, 17.774], [-6.055, 5.863, 17.776], [-13.596, 0.146, 17.776], [-8.051, 7.334, 17.773], [-11.744, 2.549, 17.781], [-17.076, 6.143, 17.787], [-4.598, 1.312, 17.794], [-9.909, 4.93, 17.774], [-2.734, 3.734, 17.778], [-15.247, 1.218, 17.779], [-8.07, 0.026, 17.798], [-13.359, 3.671, 17.826], [-2.551, 7.204, 17.807], [-6.293, 2.337, 17.824], [-11.585, 5.973, 17.796], [-4.401, 4.801, 17.782], [-0.806, 4.212, 17.662], [-9.825, 3.001, 17.646], [-15.152, 6.621, 17.654], [-2.664, 1.799, 17.663], [-7.978, 5.396, 17.658], [-11.673, 0.609, 17.657], [-6.122, 7.797, 17.655], [-14.334, 2.403, 16.478], [-7.167, 1.201, 16.478], [-12.484, 4.805, 16.478], [0.0, 0.0, 16.478], [-5.317, 3.604, 16.478], [-10.635, 7.208, 16.478], [-3.468, 6.006, 16.478], [-11.675, 0.601, 15.797], [-6.126, 7.808, 15.797], [-9.826, 3.003, 15.797], [-15.143, 6.607, 15.797], [-2.659, 1.802, 15.797], [-7.976, 5.406, 15.797], [-0.809, 4.204, 15.797], [-14.224, 0.5, 14.549], [-8.675, 7.708, 14.549], [-12.374, 2.903, 14.549], [-1.508, 6.506, 14.549], [-5.208, 1.701, 14.549], [-10.525, 5.305, 14.549], [-3.358, 4.104, 14.549], [-12.594, 6.708, 14.549], [-5.427, 5.506, 14.549], [-9.126, 0.701, 14.549], [-14.444, 4.305, 14.549], [-3.578, 7.909, 14.549], [-7.277, 3.104, 14.549], [-16.293, 1.902, 14.549], [-14.218, 7.808, 14.551], [-7.051, 6.607, 14.551], [-10.75, 1.802, 14.551], [-16.068, 5.406, 14.551], [-3.583, 0.601, 14.551], [-8.901, 4.204, 14.551], [-1.734, 3.003, 14.551], [-14.334, 2.403, 14.551], [-7.167, 1.201, 14.551], [-12.484, 4.805, 14.551], [0.0, 0.0, 14.551], [-5.317, 3.604, 14.551], [-10.635, 7.208, 14.551], [-3.468, 6.006, 14.551], [-11.675, 0.601, 13.299], [-6.126, 7.808, 13.299], [-9.826, 3.003, 13.299], [-15.143, 6.607, 13.299], [-2.659, 1.802, 13.299], [-7.976, 5.406, 13.299], [-0.809, 4.204, 13.299], [-10.635, 7.208, 12.614], [-3.468, 6.006, 12.614], [-7.167, 1.201, 12.614], [-12.484, 4.805, 12.614], [0.0, 0.0, 12.614], [-5.317, 3.604, 12.614], [-14.334, 2.403, 12.614], [-13.184, 7.107, 11.365], [-6.017, 5.906, 11.365], [-9.716, 1.101, 11.365], [-15.033, 4.705, 11.365], [-4.167, 8.308, 11.365], [-7.866, 3.503, 11.365], [-0.699, 2.302, 11.365], [-9.936, 4.906, 11.365], [-2.769, 3.704, 11.365], [-8.086, 7.308, 11.365], [-11.785, 2.503, 11.365], [-17.102, 6.107, 11.365], [-4.618, 1.302, 11.365], [-13.634, 0.101, 11.365], [-11.56, 6.006, 11.358], [-4.393, 4.805, 11.358], [-8.092, 0.0, 11.358], [-13.409, 3.604, 11.358], [-2.543, 7.208, 11.358], [-6.242, 2.403, 11.358], [-15.258, 1.201, 11.358], [-11.675, 0.601, 11.358], [-6.126, 7.808, 11.358], [-9.826, 3.003, 11.358], [-15.143, 6.607, 11.358], [-2.659, 1.802, 11.358], [-7.976, 5.406, 11.358], [-0.809, 4.204, 11.358], [-10.635, 7.208, 10.082], [-3.468, 6.006, 10.082], [-7.167, 1.201, 10.082], [-12.484, 4.805, 10.082], [0.0, 0.0, 10.082], [-5.317, 3.604, 10.082], [-14.334, 2.403, 10.082], [-7.976, 5.406, 9.466], [-0.809, 4.204, 9.466], [-6.126, 7.808, 9.466], [-9.826, 3.003, 9.466], [-15.143, 6.607, 9.466], [-2.659, 1.802, 9.466], [-11.675, 0.601, 9.466], [-10.525, 5.305, 8.1], [-3.358, 4.104, 8.1], [-8.675, 7.708, 8.1], [-12.374, 2.903, 8.1], [-1.508, 6.506, 8.1], [-5.208, 1.701, 8.1], [-14.224, 0.5, 8.1], [-7.277, 3.104, 8.1], [-16.293, 1.902, 8.1], [-5.427, 5.506, 8.1], [-9.126, 0.701, 8.1], [-14.444, 4.305, 8.1], [-3.578, 7.909, 8.1], [-12.594, 6.708, 8.1], [-8.901, 4.204, 8.183], [-1.734, 3.003, 8.183], [-7.051, 6.607, 8.183], [-10.75, 1.802, 8.183], [-16.068, 5.406, 8.183], [-3.583, 0.601, 8.183], [-14.218, 7.808, 8.183], [-10.635, 7.208, 8.183], [-3.468, 6.006, 8.183], [-7.167, 1.201, 8.183], [-12.484, 4.805, 8.183], [0.0, 0.0, 8.183], [-5.317, 3.604, 8.183], [-14.334, 2.403, 8.183], [-7.976, 5.406, 7.062], [-0.809, 4.204, 7.062], [-6.126, 7.808, 7.062], [-9.826, 3.003, 7.062], [-15.143, 6.607, 7.062], [-2.659, 1.802, 7.062], [-11.675, 0.601, 7.062]]}}], "notes_on_the_results": {"notes": ["the sheet is polar, so its ionisation energy and affinity are those of the side that faces the contact; on the free sheet's far side the vacuum level differs from that side's by +0.74 eV, in r²SCAN"]}, "run_times": ["starting structure from the learned potential PET-MAD, 2 runs (171 to 213 atoms): 114 to 127 s each on 16 vCPUs (AMD EPYC).", "r²SCAN+rVV10 relaxation in our DFT code, 3 runs (171 to 213 atoms): 2,057 to 5,467 s each on 60 vCPUs (AMD EPYC, Intel Xeon).", "r²SCAN+rVV10 single point in our DFT code, 2 runs (171 to 213 atoms): 409 to 430 s each on 60 vCPUs (AMD EPYC).", "r²SCAN+rVV10 single points on the whole and its two parts in our DFT code, 2 runs (171 to 213 atoms): 373 to 443 s each on 60 vCPUs (AMD EPYC)."]}